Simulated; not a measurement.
{"formula": "Hf4Zr3In", "space_group": "Immm", "property": "orbital make-up of the electronic states", "method": {"name": "r²SCAN, with Löwdin's projections of the states", "program": "our DFT code", "known_error": "In our tests on 61 crystals, our DFT code and VASP agreed within 0.05 eV on a centre and 1 point on a share nine times in ten, but another choice of orbitals often changes a share by 10 to 60% of itself, and typically moves a centre by 0.1 eV, or by 0.3 for an early metal's d and 0.7 for a metal's p."}, "notes": ["Our DFT code projects the states on free atoms' orbitals, made orthogonal by Löwdin's method, and our own script averages over energy, so counts and shares are approximate.", "A shell's centre is the mean energy of the middle 80% of its filled states, over all its element's atoms, and its marks are the means around their 10% and 90% points. Its count includes its share of the bonds, so a formally empty shell has one too.", "Energies are from the Fermi level, and states are counted down to −17 eV. A shell may have gaps between its marks, so its centre is a mean and needn't be a level. Weight in a distant band can pull a mark far out, and the centre too.", "Densities of states are of both spins, and are converged to about 5%, except beside narrow peaks and in dips. Those at the Fermi level are averaged over about 0.1 eV, so beside a steep edge they take in its tail.", "The rest of the states lies in shells that aren't named, such as most elements' outer s, or in no orbital, as between the atoms. Most metals' empty p shells aren't projected on, so their neighbours' counts and shares take in part of that weight.", "These states are calculated without spin–orbit coupling, which would split Hf 5d and In 5p."], "values": {"filled_shells": {"Hf 5d": {"electrons_per_atom": 3.0, "centre_eV": -1.5, "lower_mark_eV": -3.2, "upper_mark_eV": -0.3}, "Zr 4d": {"electrons_per_atom": 3.1, "centre_eV": -1.47, "lower_mark_eV": -3.5, "upper_mark_eV": -0.3}, "In 5s": {"electrons_per_atom": 1.1, "centre_eV": -6.25, "lower_mark_eV": -7.3, "upper_mark_eV": -3.8}, "In 5p": {"electrons_per_atom": 2.6, "centre_eV": -2.33, "lower_mark_eV": -4.3, "upper_mark_eV": -0.7}}, "states_at_the_fermi_level_per_eV_per_atom": 0.98, "mean_states_per_eV_per_atom_in_ranges_from_the_fermi_level": {"−1.5 to 0 eV": 1.11, "−0.3 to 0 eV": 1.11, "0 to 0.3 eV": 1.07, "0 to 1.5 eV": 1.06}, "shares_at_the_fermi_level_percent": {"Hf 5d": 43, "Zr 4d": 39, "In 5p": 4, "the rest": 14}, "states_at_the_fermi_level_per_eV_per_atom_of_its_element": {"Hf 5d": 0.84, "Zr 4d": 1.02, "In 5s": 0.026, "In 5p": 0.33}}, "structure": {"cell": {"a": 4.426, "b": 4.447, "c": 18.28}, "sites": [["Hf", "4i", 0, 0, 0.2509], ["Hf", "4j", 0.5, 0, 0.1276], ["Zr", "2a", 0, 0, 0], ["Zr", "4j", 0.5, 0, 0.3732], ["In", "2c", 0.5, 0.5, 0]], "relaxed_in": "r²SCAN", "starting_structure": "a calculated one from the Alexandria database"}, "ground_state": {"method": "r²SCAN", "program": "our DFT code", "energy_above_hull_meV_per_atom": 48, "magnetic_order": "none"}, "notes_on_the_results": {"notes": ["Within 1.5 eV of the Fermi level the density of states, per eV and atom and averaged over about 0.1 eV, is highest (1.34) at −1.45 eV. Within 1.5 eV of the Fermi level it is lowest (0.82) at +1.25 eV."]}, "run_times": {"this_property": ["Our DFT code, r²SCAN single point with density of states (8 atoms, 8×8×8 k-mesh, 15×15×15 k-mesh for the density of states): 45 s on 16 vCPUs (AMD EPYC)."]}}